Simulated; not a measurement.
{"material": "amorphous Ge₄₇Se₃₇S₁₆", "family": "selector and phase-change alloys", "design": {"base": "Ge", "second": "Se", "second_percent": 37, "third": "S", "third_percent": 16, "fourth": null, "fourth_percent": 0}, "nominal_atomic_percent": {"Ge": 47.0, "S": 16.0, "Se": 37.0}, "method": "One cell of this glass, which learned potentials quenched from the melt and DFT then relaxed. One cell's values scatter about the glass's. The melts were cooled under a load, which was chosen to bring six trial glasses near their measured densities. So fast a quench leaves more disorder than a real glass has, and the composition may really crystallise or unmix. VASP then calculated the cells in r²SCAN+rVV10 at one k-point, without spin. A cell counts as relaxed if no force is over 0.15 eV/Å. A learned potential proposes how the ions follow a strain or a field, and directions in which it slides are pinned. That can leave one cell's modulus a fifth too high. The moduli are Voigt's averages, an upper bound. Neighbours are counted within 0.4 Å of the sum of their covalent radii but not across four-membered rings, and their means are over the atoms. The mean bond length averages each kind of bond's median. The formation energy is from the elements' crystals and molecules, whose runs had their own cutoff and k-meshes, with no correction. The electrons' responses are plain r²SCAN's. The spectrum is of independent electrons on a finer mesh, with the empty bands raised by HSE06's shift. Tauc's line is fitted where α is 100,000 to 400,000 per cm. The index is at 1550 nm, from that spectrum alone. The index leaves out the defects' absorption, below the Tauc gap or under 0.25 eV in r²SCAN. A nearly gapless cell's index can be a fifth from the others'.", "check_against_measurements": {"summary": "Against measurements on chalcogenide films and glasses, this method's mean error, and its root-mean-square error in a change, were: density 3% low and 4% (32 cases, and 1 with no value); Young's modulus 14% low and 20% (32 cases); index 7% high and 11% (18 cases); dielectric constant κ 4% high and 24% (8 cases, and 2 with no value); Tauc gap 22% low and 29% (27 cases). Over amorphous materials of all sorts, they were 1% high and 2% for 50 bond lengths, and 1% high and 13% for 53 coordination numbers. Between like materials the Tauc gap did no better than predicting no change. There were too few cases to judge dielectric constant κ. No formation energy or thermal conductivity was compared.", "properties": {"density": {"bar": "met", "least_change_taken_as_resolved": "10%"}, "Young's modulus": {"bar": "missed, with an error in a change of 20%, against a bar of 13% and 44% for predicting no change", "least_change_taken_as_resolved": "22%"}, "refractive index": {"bar": "missed, with an error in a change of 11%, against a bar of 3.5% and 22% for predicting no change", "least_change_taken_as_resolved": "13%"}, "mean bond length": {"bar": "missed, with an error in a change of 2.7% among films, against a bar of 2% and 22% for predicting no change", "least_change_taken_as_resolved": "4%"}, "mean coordination number": {"bar": "missed, with an error in a change of 13% (15% among films), against a bar of 10% and 69% for predicting no change", "least_change_taken_as_resolved": "17%"}}, "failed": {"Tauc gap, between like materials": "an error in a change of 29%, against a bar of 9% and 24% for predicting no change"}}, "atoms_in_the_cell": {"Ge": 47, "S": 16, "Se": 37}, "density_g_per_cm3": 4.235, "youngs_modulus_gpa": 25.816, "mean_coordination": 2.9, "mean_bond_length_angstrom": 2.432, "formation_energy_ev_per_atom": -0.138, "bulk_modulus_gpa": 19.28, "shear_modulus_gpa": 10.109, "failures": [], "structure_from_the_learned_potential": {"cubic_cell_side_angstrom": 13.84, "positions_angstrom": {"Ge": [[5.43, 11.629, 3.204], [13.602, 9.986, 2.417], [3.357, 6.423, 0.183], [9.783, 2.696, 7.212], [2.954, 13.72, 2.958], [12.422, 8.351, 5.242], [2.419, 9.273, 4.853], [8.342, 2.914, 0.293], [5.667, 0.117, 10.681], [2.228, 3.799, 7.348], [10.742, 12.236, 1.065], [2.252, 1.186, 9.89], [11.324, 0.937, 0.752], [7.236, 10.596, 13.136], [5.641, 4.408, 13.809], [10.209, 10.683, 6.015], [8.797, 0.067, 9.655], [4.18, 10.801, 1.261], [8.624, 10.451, 8.011], [4.968, 8.879, 11.336], [7.012, 5.182, 10.701], [5.595, 4.618, 5.013], [11.897, 13.428, 7.176], [7.134, 7.775, 10.647], [8.505, 6.415, 7.289], [1.724, 8.915, 9.852], [1.089, 1.274, 2.082], [13.669, 0.943, 13.735], [13.833, 2.764, 6.764], [11.139, 2.855, 2.441], [12.466, 2.299, 4.556], [4.248, 8.746, 13.723], [6.701, 13.386, 6.036], [10.359, 8.977, 2.563], [13.113, 11.1, 11.848], [3.807, 11.631, 8.513], [3.922, 11.207, 5.053], [4.243, 6.825, 4.634], [3.18, 12.397, 12.355], [10.976, 6.677, 10.287], [1.583, 6.28, 7.332], [11.809, 5.608, 6.974], [7.718, 10.824, 3.092], [9.763, 10.565, 10.209], [7.677, 8.212, 3.12], [5.718, 2.692, 7.717], [0.157, 4.289, 0.646]], "S": [[2.617, 7.779, 3.23], [8.406, 11.941, 1.121], [3.599, 7.742, 9.977], [5.331, 12.109, 13.619], [4.596, 5.296, 1.744], [2.943, 3.406, 9.407], [3.692, 0.868, 11.883], [0.138, 0.682, 7.504], [1.232, 3.487, 2.437], [7.57, 12.532, 8.256], [10.813, 1.151, 5.627], [11.091, 7.468, 8.017], [5.031, 10.709, 6.929], [3.101, 7.828, 6.591], [5.186, 13.839, 2.825], [0.44, 7.274, 9.01]], "Se": [[11.666, 10.383, 13.597], [4.968, 11.163, 10.529], [10.177, 4.788, 5.52], [6.109, 2.115, 0.12], [7.888, 5.212, 13.286], [2.121, 12.019, 1.393], [6.519, 8.473, 0.565], [1.551, 10.897, 8.491], [0.316, 2.936, 12.538], [12.095, 10.658, 9.733], [4.207, 0.169, 8.43], [8.713, 12.325, 4.731], [11.493, 11.283, 3.165], [13.378, 0.292, 3.584], [6.057, 5.237, 7.376], [0.3, 10.266, 4.986], [2.51, 13.091, 5.23], [11.697, 4.736, 1.089], [9.523, 8.521, 4.961], [7.463, 1.919, 6.037], [10.949, 0.813, 9.166], [9.126, 12.448, 11.549], [4.154, 5.136, 12.15], [12.495, 7.726, 2.814], [8.766, 3.109, 2.609], [9.192, 5.108, 9.486], [9.327, 8.515, 11.48], [13.766, 6.07, 5.562], [7.068, 8.59, 8.372], [1.029, 9.451, 12.083], [7.38, 1.95, 10.024], [0.975, 6.455, 0.197], [12.5, 3.92, 8.459], [5.913, 8.52, 4.831], [0.155, 13.337, 11.8], [3.758, 3.032, 5.656], [9.897, 1.725, 12.823]]}}, "structure_relaxed_by_dft": {"cubic_cell_side_angstrom": 13.9, "positions_angstrom": {"Ge": [[5.293, 11.553, 3.223], [13.449, 9.715, 1.883], [3.323, 6.495, 0.131], [9.748, 2.628, 7.165], [2.813, 13.677, 3.057], [12.47, 8.32, 5.251], [2.264, 9.278, 4.902], [8.447, 3.046, 0.309], [5.886, 0.237, 10.593], [2.055, 3.735, 7.443], [10.63, 12.048, 0.637], [2.363, 1.152, 9.911], [11.158, 0.709, 1.023], [7.166, 10.866, 13.238], [5.673, 4.542, 13.841], [10.301, 10.742, 5.909], [9.039, 0.178, 9.695], [4.016, 10.852, 1.23], [8.921, 10.578, 8.127], [5.032, 9.014, 11.367], [7.021, 5.412, 10.783], [5.559, 4.648, 4.974], [11.993, 13.522, 7.121], [7.26, 7.997, 10.77], [8.646, 6.505, 7.359], [1.936, 9.082, 9.785], [0.981, 1.112, 2.047], [13.474, 0.804, 13.857], [13.54, 2.85, 6.97], [11.255, 2.83, 2.374], [12.584, 2.337, 4.504], [4.253, 8.811, 13.744], [6.776, 13.431, 6.115], [10.328, 8.884, 2.496], [13.287, 10.751, 12.105], [3.958, 11.809, 8.534], [3.804, 11.185, 5.124], [4.15, 6.83, 4.591], [3.345, 12.52, 12.159], [11.173, 6.503, 10.27], [1.584, 6.296, 7.442], [11.911, 5.675, 7.242], [7.652, 10.861, 3.096], [9.942, 10.668, 10.406], [7.607, 8.259, 3.165], [5.689, 2.845, 7.649], [0.19, 4.164, 0.538]], "S": [[2.541, 7.839, 3.219], [8.227, 12.052, 1.18], [3.847, 7.95, 9.783], [5.117, 12.325, 13.756], [4.599, 5.44, 1.7], [2.921, 3.39, 9.477], [3.914, 0.974, 11.774], [0.153, 0.717, 7.436], [1.168, 3.343, 2.39], [7.829, 12.68, 8.278], [10.836, 1.162, 5.576], [11.068, 7.584, 8.098], [5.044, 10.715, 6.951], [3.098, 7.805, 6.549], [5.049, 13.782, 2.892], [0.497, 7.586, 8.981]], "Se": [[12.092, 9.386, 13.592], [5.177, 11.322, 10.546], [10.299, 4.781, 5.747], [6.186, 2.27, 0.201], [7.916, 5.365, 13.316], [1.915, 11.86, 1.66], [6.533, 8.618, 0.546], [1.677, 11.209, 8.668], [0.323, 2.699, 12.557], [12.289, 10.515, 9.951], [4.384, 0.267, 8.354], [8.753, 12.35, 4.707], [11.488, 11.164, 2.833], [13.264, 0.179, 3.542], [6.088, 5.338, 7.305], [0.177, 10.199, 5.201], [2.4, 13.085, 5.357], [11.822, 4.673, 0.921], [9.458, 8.588, 4.936], [7.428, 1.969, 5.959], [11.224, 0.822, 9.2], [9.317, 12.648, 11.618], [4.163, 5.238, 12.166], [12.428, 7.598, 2.838], [8.918, 3.386, 2.596], [9.118, 5.13, 9.539], [9.253, 8.861, 11.829], [13.775, 6.08, 5.695], [7.32, 8.774, 8.457], [1.432, 9.455, 12.068], [7.557, 2.028, 9.961], [0.958, 6.396, 0.187], [12.588, 4.577, 9.177], [5.886, 8.458, 4.92], [13.789, 13.13, 12.045], [3.768, 3.053, 5.758], [9.911, 1.697, 12.997]]}}, "run_times": ["melt and quench on a learned NEP in LAMMPS, and an anneal on PET-MAD-S 1.6, 6 runs (100 atoms): 873 to 1,167 s each on 4 vCPUs (AMD EPYC, Intel Xeon).", "r²SCAN+rVV10 relaxation in VASP, 6 runs (100 atoms): 553 to 2,578 s each on 16 vCPUs (AMD EPYC, Intel Xeon).", "r²SCAN response to a field in VASP, 4 runs (100 atoms): 1,400 to 2,230 s each on 16 vCPUs (AMD EPYC, Intel Xeon).", "r²SCAN+rVV10 force constants in VASP, 4 runs (100 atoms): 468 to 639 s each on 16 vCPUs (AMD EPYC).", "r²SCAN+rVV10 elastic constants in VASP, 6 runs (100 atoms): 829 to 1,321 s each on 16 vCPUs (AMD EPYC).", "HSE06 levels in VASP, 4 runs (100 atoms): 133 to 215 s each on 16 vCPUs (AMD EPYC).", "r²SCAN optical spectrum in VASP, 4 runs (100 atoms): 407 to 613 s each on 16 vCPUs (AMD EPYC)."]}